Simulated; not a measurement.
{"formula": "EuMgRh", "space_group": "P-62m", "property": "electric field gradients and quadrupole couplings", "method": {"name": "r²SCAN", "program": "dft", "known_error": "In our tests on 74 crystals, none a known magnet or with a U, 83 quadrupole couplings lay typically 10% from the measured ones, but small ones can be far off, and in four salts with nearly degenerate d orbitals Fe's Mössbauer splittings were mostly 1.6 to 3 times too large."}, "notes": ["The gradients are for atoms at rest. Vzz is the tensor's principal value of largest size. A coupling is the size of eQVzz/h, for the isotope's tabulated quadrupole moment Q (Stone, IAEA, INDC(NDS)-0833, 2021). A site's number counts its element's sites in the structure's order.", "Spin–orbit coupling is left out, which can move the gradients at and beside Eu. In our tests it moved some heavy elements' by next to nothing, and Bi's in Bi₂Se₃ by over half.", "We haven't compared a gradient at Eu with measurement, so the known error doesn't cover it.", "The gradients are those of the magnetic state, whose order, uneven filling of the orbitals or slight distortion can give a site a gradient or an asymmetry that the structure's symmetry forbids. Where it makes a site's atoms differ, the largest is given. An NQR line leaves out the hyperfine field of that order, which would split it.", "The remaining notes are on the crystal's structure and ground state.", "r²SCAN puts Eu's filled 4f levels too high, which narrows the gap of a compound of divalent Eu or closes it, and its volume can be 5% too small. It also binds trivalent Eu too weakly, by about 0.6 eV for each Eu atom beyond its usual error, in our test against measurement.", "r²SCAN can choose the wrong magnetic order in a metal."], "caution": "Some of these results are doubtful; see the notes after them.", "structure": {"cell": {"a": 7.272, "c": 4.269}, "sites": [["Eu", "3f", 0.4183, 0, 0], ["Mg", "3g", 0.7598, 0, 0.5], ["Rh", "1a", 0, 0, 0], ["Rh", "2d", "1/3", "2/3", 0.5]], "relaxed_in": "r²SCAN", "starting_structure": "a calculated one from the Alexandria database"}, "values": {"sites": {"Eu": {"Vzz_1e21_V_per_m2": -3.4, "asymmetry": 0.79, "isotope": "151Eu", "quadrupole_coupling_size_MHz": 74.2, "highest_NQR_line_MHz": 20.3}, "Mg": {"Vzz_1e21_V_per_m2": -0.64, "asymmetry": 0.32, "Vzz_axis": "at right angles to c", "isotope": "25Mg", "quadrupole_coupling_size_MHz": 3.07, "highest_NQR_line_MHz": 0.903}, "Rh1": {"Vzz_1e21_V_per_m2": -1.22, "asymmetry": 0.0}, "Rh2": {"Vzz_1e21_V_per_m2": 3.53, "asymmetry": 0.0}}}, "ground_state": {"method": "r²SCAN", "program": "dft", "energy_above_hull_meV_per_atom": 13, "magnetic_order": "ferromagnetic"}, "notes_on_the_results": {"notes": ["At Eu, Rh1 and Rh2, a coarser mesh of k-points may change the gradient by up to a quarter, or by 0.04 × 10²¹ V/m² where it is small.", "The remaining notes are on the crystal's structure and ground state.", "The crystal lies 13 meV per atom above another structure of this formula, one built by analogy with a form of PrMgRh, in space group Pnma."]}, "run_times": {"this_property": ["r²SCAN single point with electric field gradients, 2 runs (9 atoms, spin-polarised): 65 s (1,215 k-points) and 3.0 min (2,736 k-points) on 16 vCPUs (Intel Xeon)."]}}